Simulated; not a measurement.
{"formula": "Sc5ZnIn4", "space_group": "P4/mmm", "property": "magnetic moments under pressure", "method": {"name": "r²SCAN, from cells of slightly less and more volume with the shape and atoms relaxed, at 0 K", "program": "dft", "known_error": "In our tests of r²SCAN on three strongly magnetic metals, the net moment's fall with pressure was within 12% of the measured one in two of them, but three times too small in YFe₂, and in 29 crystals whose d ln m/d ln V was 1 or more, another meta-GGA found no magnetic order in half, and typically differed by a factor of two in the rest."}, "notes": ["The remaining notes are on the crystal's structure and ground state.", "r²SCAN can give a metal moments that are too large, or that the real one lacks, and can choose the wrong order."], "caution": "The crystal's structure or ground state is in some doubt; see the notes after the results.", "structure": {"cell": {"a": 3.306, "c": 19.715}, "sites": [["Sc", "1a", 0, 0, 0], ["Sc", "2g", 0, 0, 0.2099], ["Sc", "2g", 0, 0, 0.416], ["Zn", "1d", 0.5, 0.5, 0.5], ["In", "2h", 0.5, 0.5, 0.1051], ["In", "2h", 0.5, 0.5, 0.314]], "relaxed_in": "r²SCAN", "starting_structure": "a calculated one from the Alexandria database"}, "values": {"log_moment_slope_with_log_volume": 0.32, "hydrostatic_bulk_modulus_GPa": 73.0}, "ground_state": {"method": "r²SCAN", "program": "dft", "energy_above_hull_meV_per_atom": 11, "magnetic_order": "antiferromagnetic", "kind_of_order_is_decided_in_this_method": false}, "notes_on_the_results": {"notes": ["With 2% less and more volume (steps of 0.02 in ln V), and the shape and atoms relaxed, in the same magnetic order, the pressure changes by +1.52 and −1.39 GPa, which is a bulk modulus of 73.0 GPa. Each 1% of volume changes a by 0.34% and c by 0.31%.", "The integral of the spin density's size, which is 0.24 μB per atom, changes by −0.64% when squeezed and by +0.63% when stretched, so d ln m/d ln V is 0.32.", "The remaining notes are on the crystal's structure and ground state.", "The magnetic order is undecided, since the lowest states are too close to rank with confidence."]}, "run_times": {"this_property": ["r²SCAN relaxation in a fixed cell, 5 runs (20 atoms, 242 k-points, spin-polarised): from 25 s (1 step) to 64 s (3 steps) on 16 vCPUs (AMD EPYC), summing to 3.2 min."]}}